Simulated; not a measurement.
{"formula": "Ba2CaGa2P4", "space_group": "C2/m", "property": "Seebeck coefficient against doping and temperature", "of": {"carriers": "electrons"}, "method": {"name": "Boltzmann equation at a constant relaxation time, on r²SCAN's bands with spin–orbit coupling and without rVV10", "program": "The DFT code and BoltzTraP2 26.3.1", "known_error": "In our tests on 18 doped crystals with gaps under 1 eV in r²SCAN, it missed 76 measured coefficients by 24 μV/K in the median, and nine in ten by under 100."}, "notes": ["BoltzTraP2 interpolated the bands from 459 k-points that symmetry leaves distinct, and misses further points near the edges by about 2 meV.", "The undoped values hang on the gap, and the coefficient above all on the assumption that electrons and holes have the same relaxation time. At 300 K they hold only for a perfect crystal, since a real one's defects can outnumber so few carriers. At 300 K the coefficient can be tens of μV/K off, since the sums count no state over 18 kT from the Fermi level.", "Each mass is that of one parabolic band with as many electrons and the same conductivity or Seebeck coefficient. Those are of the electrons alone, and count the undoped crystal's own among them.", "While one sign of carrier conducts, the coefficient depends on how the relaxation time changes with energy, and not on its length. The second set of values has scattering in proportion to the density of states, which in doped crystals missed measurements by more, nearly always falling short, and sometimes had the wrong sign.", "Doping only moves the Fermi level in the static crystal's bands, which is crude at 10²¹ per cm³. Phonon drag and polarons are left out, and whether the crystal can be so doped or so heated isn't calculated."], "caution": "Some of these results are doubtful; see the notes after them.", "structure": {"cell": {"a": 15.546, "b": 4.024, "c": 7.554, "beta": 109.68}, "sites": [["Ba", "4i", 0.1253, 0, 0.549], ["Ca", "2a", 0, 0, 0], ["Ga", "4i", 0.3331, 0, 0.0229], ["P", "4i", 0.2109, 0, 0.1758], ["P", "4i", 0.4757, 0, 0.2511]], "relaxed_in": "r²SCAN+rVV10", "starting_structure": "a calculated one from the Alexandria database"}, "values": {"net_doping_per_cm3": [1e+18, 1e+19, 1e+20, 1e+21], "seebeck_coefficient_microvolt_per_K": {"300 K": [-433, -245, -114, -14], "600 K": [-345, -355, -183, -29], "900 K": [-163, -257, -219, -43]}, "seebeck_coefficient_with_scattering_by_density_of_states_microvolt_per_K": {"300 K": [-358, -171, -43, -23], "600 K": [-404, -272, -116, -41], "900 K": [-297, -289, -171, -50]}, "seebeck_coefficient_by_axis_microvolt_per_K": {"best conducting": {"300 K": [-438, -250, -119, -16], "600 K": [-429, -364, -189, -31], "900 K": [-275, -319, -227, -45]}, "second": {"300 K": [-407, -216, -71, 25], "600 K": [93, -282, -129, 29], "900 K": [302, 150, -149, 9]}, "third": {"300 K": [-426, -238, -101, 24], "600 K": [-290, -326, -148, 23], "900 K": [-99, -195, -165, -10]}}, "conductivity_over_relaxation_time_1e18_per_ohm_m_s": {"300 K": [0.084, 0.83, 7.8, 57], "600 K": [0.14, 0.78, 7.4, 55], "900 K": [0.95, 1.3, 7.0, 53]}, "conductivity_over_relaxation_time_by_axis_1e18_per_ohm_m_s": {"best conducting": {"300 K": [0.2, 2.0, 20, 160], "600 K": [0.34, 2.0, 19, 160], "900 K": [2.2, 3.1, 19, 150]}, "second": {"300 K": [0.032, 0.31, 2.1, 4.1], "600 K": [0.061, 0.21, 1.6, 3.9], "900 K": [0.51, 0.44, 1.3, 3.7]}, "third": {"300 K": [0.016, 0.16, 1.4, 2.8], "600 K": [0.026, 0.13, 1.1, 2.8], "900 K": [0.16, 0.2, 0.94, 2.8]}}, "undoped_seebeck_coefficient_microvolt_per_K": {"300 K": -287, "600 K": -187, "900 K": -147}, "undoped_seebeck_coefficient_with_scattering_by_density_of_states_microvolt_per_K": {"300 K": -782, "600 K": -409, "900 K": -296}, "undoped_seebeck_coefficient_by_axis_microvolt_per_K": {"best conducting": {"300 K": -535, "600 K": -341, "900 K": -266}, "second": {"300 K": 397, "600 K": 337, "900 K": 316}, "third": {"300 K": -209, "600 K": -132, "900 K": -84}}, "undoped_conductivity_over_relaxation_time_1e18_per_ohm_m_s": {"300 K": 0.00031, "600 K": 0.11, "900 K": 0.93}, "undoped_conductivity_over_relaxation_time_by_axis_1e18_per_ohm_m_s": {"best conducting": {"300 K": 0.00064, "600 K": 0.23, "900 K": 2.1}, "second": {"300 K": 0.00022, "600 K": 0.066, "900 K": 0.52}, "third": {"300 K": 6.5e-05, "600 K": 0.02, "900 K": 0.16}}, "undoped_carriers_of_each_sign_per_cm3": {"300 K": 2500000000000000.0, "600 K": 9.6e+17, "900 K": 9.3e+18}, "fermi_level_above_the_conduction_band_bottom_eV": {"300 K": [-0.06, 0.01, 0.11, 0.4], "600 K": [-0.16, -0.07, 0.08, 0.4], "900 K": [-0.16, -0.13, 0.04, 0.41]}, "conductivity_mass_in_electron_masses": {"300 K": [0.34, 0.34, 0.36, 0.5], "600 K": [0.36, 0.37, 0.38, 0.51], "900 K": [0.39, 0.4, 0.41, 0.53]}, "seebeck_mass_in_electron_masses": {"300 K": [0.62, 0.65, 0.91, 0.48], "600 K": [0.81, 0.82, 0.89, 0.48], "900 K": [0.83, 0.83, 0.84, 0.48]}, "highest_power_factor_over_relaxation_time_1e10_W_per_m_K2_s": {"300 K": 11, "600 K": 26, "900 K": 38}, "doping_at_that_power_factor_per_cm3": {"300 K": 2e+20, "600 K": 2e+20, "900 K": 2e+20}, "seebeck_coefficient_at_that_power_factor_microvolt_per_K": {"300 K": -94, "600 K": -144, "900 K": -164}, "with_a_coefficient_of_at_least_100_microvolt_per_K": {"highest_power_factor_over_relaxation_time_1e10_W_per_m_K2_s": {"300 K": 11}, "doping_at_that_power_factor_per_cm3": {"300 K": 1e+20}, "seebeck_coefficient_at_that_power_factor_microvolt_per_K": {"300 K": -101}}, "gap_of_these_bands_eV": 0.49}, "ground_state": {"method": "r²SCAN+rVV10", "program": "dft", "energy_above_hull_meV_per_atom": 0, "magnetic_order": "none"}, "notes_on_the_results": {"notes": ["The undoped crystal's own electrons and holes change the coefficient by 10 μV/K or more up to 10¹⁸ per cm³ at 600 K and up to 10¹⁹ at 900 K, and the second set's often at heavier doping and lower temperature too. Those values hang on the gap, and on giving electrons and holes the same relaxation time. r²SCAN usually makes a gap too narrow. HSE06 gives these bands a gap of 0.86 eV.", "The bands have a gap of 0.49 eV, against a gap of 0.49 eV without spin–orbit coupling.", "Within 0.3 eV of their bottom, the conduction bands have minima at the zone-boundary point k = (1, 0, 0) (one valley) and at the zone-boundary point k = (1, 0, −0.5) (one valley, 0.11 eV higher). Here k is in the reciprocal axes of the conventional cell. Valleys with a barrier of under 15 meV between them count as one.", "The values without an axis are for grains of all orientations side by side. In so low a symmetry the axes are the conductivity's principal ones, which are found anew at each doping and temperature. It can conduct under 5% as well along the second and along the third as it does at best, so the coefficient there is of little use, and a few carriers of the other sign can set it.", "The highest power factor is sought among the dopings of 10¹⁷ to 10²¹ per cm³ that give the coefficient the carriers' own sign, and leave the Fermi level within 0.5 eV of the gap. At 300 K its coefficient is under 100 μV/K in size, so the carriers' own conduction of heat would leave a poor thermoelectric.", "The remaining notes are on the crystal's structure and ground state.", "In r²SCAN+rVV10, a gap as narrow as this crystal's is often half the real one, or less."]}, "run_times": {"this_property": ["r²SCAN single point, 2 runs (9 atoms): 6 s (48 k-points) and 16 s (200 k-points) on 4 vCPUs (AMD EPYC).", "r²SCAN single point with band energies (9 atoms, 108 k-points, bands at 179 k-points): 10 s on 16 vCPUs (AMD EPYC).", "r²SCAN single point with band energies, 2 runs (9 atoms, 108 k-points): 10 s (bands at 49 k-points) and 16 s (bands at 26 k-points) on 4 vCPUs (AMD EPYC).", "r²SCAN+SOC single point with band energies, 3 runs (9 atoms, 96 k-points): from 18 s (bands at 58 k-points) to 47 s (bands at 256 k-points) on 16 vCPUs (AMD EPYC), summing to 1.7 min.", "BoltzTraP2, band interpolation and Boltzmann transport (9 atoms, 7 bands, 459 irreducible k-points): 6 s on 4 vCPUs (AMD EPYC).", "BoltzTraP2, band interpolation and search for valleys (9 atoms, 7 bands, 459 irreducible k-points): 4 s on 4 vCPUs (AMD EPYC).", "Together these used 33 vCPU-minutes."]}}